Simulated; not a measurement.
{"formula": "SrPt4Si4", "space_group": "I4/m", "property": "electric field gradients and quadrupole couplings", "method": {"name": "r²SCAN", "program": "dft", "known_error": "These runs use's own PAW data, which differ from the ground state's."}, "notes": ["The gradients are for atoms at rest. Vzz is the tensor's principal value of largest size. A coupling is the size of eQVzz/h, for the isotope's tabulated quadrupole moment Q (Stone, IAEA, INDC(NDS)-0833, 2021).", "Spin–orbit coupling is left out, which can move the gradients at and beside Pt. In our tests it moved some heavy elements' by next to nothing, and Bi's in Bi₂Se₃ by over half.", "We haven't compared a gradient at Pt with measurement, so the known error doesn't cover it."], "caution": "Some of these results are doubtful; see the notes after them.", "values": {"sites": {"Sr": {"Vzz_1e21_V_per_m2": 7.7, "asymmetry": 0.0, "isotope": "87Sr", "quadrupole_coupling_size_MHz": 56.8, "highest_NQR_line_MHz": 9.46}, "Pt": {"Vzz_1e21_V_per_m2": 29.7, "asymmetry": 0.26, "Vzz_axis": "at right angles to c"}, "Si": {"Vzz_1e21_V_per_m2": 2.2, "asymmetry": 0.19}}}, "structure": {"cell": {"a": 8.377, "c": 4.63}, "sites": [["Sr", "2a", 0, 0, 0], ["Pt", "8h", 0.1848, 0.3345, 0], ["Si", "8h", 0.1154, 0.6148, 0]], "relaxed_in": "r²SCAN", "starting_structure": "a calculated one from the Alexandria database"}, "ground_state": {"method": "r²SCAN", "program": "dft", "energy_above_hull_meV_per_atom": 0, "magnetic_order": "none"}, "notes_on_the_results": {"notes": ["By Löwdin's projections in the DFT code, Pt's d orbitals hold 9.00 electrons, and dxy + dx²−y² − (dxz + dyz)/2 − dz² is −0.23, with z along the axis of Vzz. These counts move charge from anions to cations, so they compare only between sites with like neighbours, and to about 0.03 electron. A positive imbalance makes Vzz more positive, but uneven p orbitals, which aren't counted, often outweigh it.", "The gradient at Pt is what is left of large parts that cancel.", "At Sr and Si, a coarser mesh of k-points may change the gradient by up to a quarter, or by 0.04 × 10²¹ V/m² where it is small."]}, "run_times": {"this_property": ["r²SCAN single point with electric field gradients (9 atoms, 2,592 k-points): 89 s on 4 vCPUs (Intel Xeon).", "r²SCAN single point with electric field gradients on a coarser k-mesh as a check (9 atoms, 1,215 k-points): 68 s on 4 vCPUs (Intel Xeon).", "r²SCAN single point (9 atoms, 648 k-points): 18 s on 4 vCPUs (AMD EPYC).", "Together these used 12 vCPU-minutes."]}}